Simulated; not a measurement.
{"formula": "Y6Ag2Al", "space_group": "Immm", "property": "orbital make-up of the electronic states", "method": {"name": "r²SCAN, with Löwdin's projections of the states", "program": "our DFT code", "known_error": "In our tests on 61 crystals, our DFT code and VASP agreed within 0.05 eV on a centre and 1 point on a share nine times in ten, but another choice of orbitals often changes a share by 10 to 60% of itself, and typically moves a centre by 0.1 eV, or by 0.3 for an early metal's d and 0.7 for a metal's p."}, "notes": ["Our DFT code projects the states on free atoms' orbitals, made orthogonal by Löwdin's method, and our own script averages over energy, so counts and shares are approximate.", "A shell's centre is the mean energy of the middle 80% of its filled states, over all its element's atoms, and its marks are the means around their 10% and 90% points. Its count includes its share of the bonds, so a formally empty shell has one too.", "Energies are from the Fermi level, and states are counted down to −12 eV, or −17 for Y 4d and Al 3p. A shell may have gaps between its marks, so its centre is a mean and needn't be a level. Weight in a distant band can pull a mark far out, and the centre too.", "Densities of states are of both spins, and are converged to about 5%, except beside narrow peaks and in dips. Those at the Fermi level are averaged over about 0.1 eV, so beside a steep edge they take in its tail.", "The rest of the states lies in shells that aren't named, such as most elements' outer s, or in no orbital, as between the atoms. Most metals' empty p shells aren't projected on, so their neighbours' counts and shares take in part of that weight.", "The d shell of Y is wide enough to take in part of the neighbours' states, so its weight in the filled states and at the Fermi level can be too high."], "caution": "The crystal's structure or ground state is in some doubt; see the notes after the results.", "structure": {"cell": {"a": 9.863, "b": 9.897, "c": 10.178}, "sites": [["Y", "8l", 0, 0.2176, 0.1738], ["Y", "8m", 0.3036, 0, 0.2417], ["Y", "8n", 0.3207, 0.2711, 0], ["Ag", "4e", 0.1466, 0, 0], ["Ag", "4i", 0, 0, 0.3675], ["Al", "2b", 0, 0.5, 0.5], ["Al", "2d", 0.5, 0, 0.5]], "relaxed_in": "r²SCAN", "starting_structure": "a calculated one from the Alexandria database"}, "values": {"filled_shells": {"Y 4d": {"electrons_per_atom": 2.0, "centre_eV": -1.3, "lower_mark_eV": -4.1, "upper_mark_eV": -0.2}, "Ag 4d": {"electrons_per_atom": 9.7, "centre_eV": -5.47, "lower_mark_eV": -6.0, "upper_mark_eV": -5.0}, "Al 3p": {"electrons_per_atom": 2.6, "centre_eV": -1.73, "lower_mark_eV": -3.2, "upper_mark_eV": -0.6}}, "states_at_the_fermi_level_per_eV_per_atom": 0.88, "mean_states_per_eV_per_atom_in_ranges_from_the_fermi_level": {"−1.5 to 0 eV": 0.84, "−0.3 to 0 eV": 0.93, "0 to 0.3 eV": 1.02, "0 to 1.5 eV": 1.23}, "shares_at_the_fermi_level_percent": {"Y 4d": 77, "Al 3p": 5, "Ag 4d": 2, "the rest": 16}, "states_at_the_fermi_level_per_eV_per_atom_of_its_element": {"Y 4d": 1.01, "Ag 4d": 0.078, "Al 3p": 0.39}}, "ground_state": {"method": "r²SCAN", "program": "our DFT code", "energy_above_hull_meV_per_atom": 41, "magnetic_order": "ferromagnetic", "kind_of_order_is_decided_in_this_method": false}, "notes_on_the_results": {"notes": ["Within 1.5 eV of the Fermi level the density of states, per eV and atom and averaged over about 0.1 eV, is highest (1.58) at +1.30 eV. Within 1.5 eV of the Fermi level it is lowest (0.41) at the lower end of that range.", "The remaining notes are on the crystal's structure and ground state.", "The magnetic order is undecided, since the lowest states are too close to rank with confidence. DFT often gives a metal weak moments that the real one lacks, so this one's may not be real."]}, "run_times": {"this_property": ["Our DFT code, r²SCAN single point with density of states, 2 runs (18 atoms, 10×10×10 k-mesh for the density of states, spin-polarised): 6.2 min (8×8×8 k-mesh) and 6.8 min (5×5×5 k-mesh) on 16 vCPUs (Intel Xeon)."]}}